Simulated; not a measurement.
{"formula": "ZrTi2As", "space_group": "Cmcm", "property": "Bader charges", "method": {"name": "r²SCAN, with Bader's analysis of the density", "program": "our DFT code", "known_error": "In our tests on over 100 crystals, our DFT code's and VASP's mean charges of an element differed by 0.01 e in the median, and by about 0.3 e at most, in perchlorates, where our DFT code's match a calculation with all the electrons."}, "notes": ["A Bader charge is not an oxidation state: in a salt it's usually smaller, and in an alloy it also counts how the atoms share the space.", "Our own script averages the atoms' charges, and gives any maximum of the density on a bond between two like atoms of a non-metal or metalloid to those atoms.", "Electrons between the atoms, as in an electride, count as an atom's unless the density has a maximum there."], "structure": {"cell": {"a": 3.573, "b": 10.046, "c": 7.946}, "sites": [["Zr", "4c", 0, 0.0549, 0.25], ["Ti", "8f", 0, 0.3614, 0.0413], ["As", "4c", 0, 0.7701, 0.25]], "relaxed_in": "r²SCAN", "starting_structure": "a calculated one from the Alexandria database"}, "values": {"mean_charges_e": {"Zr": 0.86, "Ti": 0.59, "As": -2.03}, "mean_basin_volumes_Å3": {"Zr": 18.1, "Ti": 14.8, "As": 23.6}}, "ground_state": {"method": "r²SCAN", "program": "our DFT code", "energy_above_hull_meV_per_atom": 21, "magnetic_order": "none"}, "run_times": {"this_property": ["Our DFT code, r²SCAN single point with Bader charges (8 atoms, 600 k-points): 43 s on 4 vCPUs (AMD EPYC)."]}}